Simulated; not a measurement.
{"formula": "Na2ScInO4", "space_group": "P2/m", "property": "electric field gradients and quadrupole couplings", "method": {"name": "r²SCAN", "program": "dft", "known_error": "In our tests on 74 crystals, 83 quadrupole couplings of various elements lay typically 10% from the measured ones, and within 25% four times in five, though small ones can be far off."}, "notes": ["The gradients are for atoms at rest. Vzz is the tensor's principal value of largest size. A coupling is the size of eQVzz/h, for the isotope's tabulated quadrupole moment Q (Stone, IAEA, INDC(NDS)-0833, 2021). A site's number counts its element's sites in the structure's order.", "Spin–orbit coupling is left out, which can move the gradients at and beside In. In our tests it moved some heavy elements' by next to nothing, and Bi's in Bi₂Se₃ by over half.", "The remaining notes are on the crystal's structure and ground state.", "The gap in r²SCAN is typically 20 to 30% too narrow, by our tests."], "values": {"sites": {"Na1": {"Vzz_1e21_V_per_m2": -0.67, "asymmetry": 0.2, "isotope": "23Na", "quadrupole_coupling_size_MHz": 1.68, "highest_NQR_line_MHz": 0.848}, "Na2": {"Vzz_1e21_V_per_m2": -0.58, "asymmetry": 0.23, "isotope": "23Na", "quadrupole_coupling_size_MHz": 1.46, "highest_NQR_line_MHz": 0.737}, "Sc": {"Vzz_1e21_V_per_m2": 1.98, "asymmetry": 0.69, "isotope": "45Sc", "quadrupole_coupling_size_MHz": 10.6, "highest_NQR_line_MHz": 2.15}, "In": {"Vzz_1e21_V_per_m2": 4.9, "asymmetry": 0.1, "Vzz_axis": "at 64° to its shortest bond (to O)", "isotope": "115In", "quadrupole_coupling_size_MHz": 91.4, "highest_NQR_line_MHz": 15.2}, "O1": {"Vzz_1e21_V_per_m2": 3.06, "asymmetry": 0.12, "isotope": "17O", "quadrupole_coupling_size_MHz": 1.9, "highest_NQR_line_MHz": 0.567}, "O2": {"Vzz_1e21_V_per_m2": -3.44, "asymmetry": 0.42, "isotope": "17O", "quadrupole_coupling_size_MHz": 2.13, "highest_NQR_line_MHz": 0.619}}}, "structure": {"cell": {"a": 5.537, "b": 3.196, "c": 5.748, "beta": 108.99}, "sites": [["Na", "1a", 0, 0, 0], ["Na", "1e", 0.5, 0.5, 0], ["Sc", "1f", 0, 0.5, 0.5], ["In", "1g", 0.5, 0, 0.5], ["O", "2m", 0.227, 0, 0.7083], ["O", "2n", 0.2565, 0.5, 0.2878]], "relaxed_in": "r²SCAN", "starting_structure": "a calculated one from the Alexandria database"}, "ground_state": {"method": "r²SCAN", "program": "dft", "energy_above_hull_meV_per_atom": 22, "magnetic_order": "none"}, "notes_on_the_results": {"notes": ["By Löwdin's projections, In's p orbital along the axis of Vzz holds 0.43 electrons, and the two across it 0.43 each on average. These counts move charge from anions to cations, so they compare only between sites with like neighbours, and to about 0.03 electron. In our tests an imbalance of under 0.2 electron followed the gradient poorly."]}, "run_times": {"this_property": ["r²SCAN single point with electric field gradients (8 atoms, 384 k-points): 17 s on 4 vCPUs (Intel Xeon).", "r²SCAN single point (8 atoms, 384 k-points): 16 s on 4 vCPUs (Intel Xeon).", "Together these used 2.2 vCPU-minutes."]}}